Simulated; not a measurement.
{"formula": "Ba7LaRh3", "space_group": "R3m", "property": "electric field gradients and quadrupole couplings", "method": {"name": "r²SCAN+rVV10", "program": "dft", "known_error": "In our tests on 74 crystals, 83 quadrupole couplings of various elements lay typically 10% from the measured ones, and within 25% four times in five, though small ones can be far off."}, "notes": ["The gradients are for atoms at rest. Vzz is the tensor's principal value of largest size. A coupling is the size of eQVzz/h, for the isotope's tabulated quadrupole moment Q (Stone, IAEA, INDC(NDS)-0833, 2021). A site's number counts its element's sites in the structure's order."], "caution": "Some of these results are doubtful; see the notes after them.", "values": {"sites": {"Ba1": {"Vzz_1e21_V_per_m2": 2.61, "asymmetry": 0.02, "isotope": "137Ba", "quadrupole_coupling_size_MHz": 14.9, "highest_NQR_line_MHz": 7.45}, "Ba2": {"Vzz_1e21_V_per_m2": 1.93, "asymmetry": 0.31, "isotope": "137Ba", "quadrupole_coupling_size_MHz": 11.0, "highest_NQR_line_MHz": 5.6}, "Ba3": {"Vzz_1e21_V_per_m2": -3.47, "asymmetry": 0.2, "isotope": "137Ba", "quadrupole_coupling_size_MHz": 19.8, "highest_NQR_line_MHz": 9.95}, "La": {"Vzz_1e21_V_per_m2": 2.92, "asymmetry": 0.03, "Vzz_axis": "along c", "isotope": "139La", "quadrupole_coupling_size_MHz": 14.5, "highest_NQR_line_MHz": 3.11}, "Rh": {"Vzz_1e21_V_per_m2": 4.6, "asymmetry": 0.11}}}, "structure": {"cell": {"a": 8.824, "c": 21.532}, "sites": [["Ba", "3a", 0, 0, 0], ["Ba", "9b", 0.163, 0.837, 0.3255], ["Ba", "9b", 0.1695, 0.8305, 0.8191], ["La", "3a", 0, 0, 0.4685], ["Rh", "9b", 0.1751, 0.8249, 0.0772]], "relaxed_in": "r²SCAN+rVV10", "starting_structure": "a calculated one from the Alexandria database"}, "ground_state": {"method": "r²SCAN+rVV10", "program": "dft", "energy_above_hull_meV_per_atom": 41, "magnetic_order": "none"}, "notes_on_the_results": {"notes": ["At Ba1, Ba2, Ba3 and Rh, a coarser mesh of k-points may change the gradient by up to a quarter, or by 0.04 × 10²¹ V/m² where it is small.", "The remaining notes are on the crystal's structure and ground state.", "The crystal's relaxation moved far from the starting structure.", "The crystal's relaxation began in space group Cm with 11 atoms in the primitive cell, and ended within 0.03 Å of the higher symmetry of space group R3m."]}, "run_times": {"this_property": ["r²SCAN+rVV10 single point with electric field gradients, 2 runs (11 atoms): 44 s (192 k-points) and 61 s (384 k-points) on 16 vCPUs (AMD EPYC)."]}}